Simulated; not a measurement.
{"formula": "CaFeSi2O6", "space_group": "C2/c", "property": "electric field gradients and quadrupole couplings", "method": {"name": "r²SCAN+U (U = 2.5 eV on Fe)", "program": "dft", "known_error": "In our tests on 74 crystals, none a known magnet or with a U, 83 quadrupole couplings lay typically 10% from the measured ones, but small ones can be far off, and in four salts with nearly degenerate d orbitals Fe's Mössbauer splittings were mostly 1.6 to 3 times too large."}, "notes": ["The gradients are for atoms at rest. Vzz is the tensor's principal value of largest size. A coupling is the size of eQVzz/h, for the isotope's tabulated quadrupole moment Q (Stone, IAEA, INDC(NDS)-0833, 2021). A site's number counts its element's sites in the structure's order.", "The gradients are those of the magnetic state, whose order, uneven filling of the orbitals or slight distortion can give a site a gradient or an asymmetry that the structure's symmetry forbids. Where it makes a site's atoms differ, the largest is given. An NQR line leaves out the hyperfine field of that order, which would split it.", "The remaining notes are on the crystal's structure and ground state.", "In our tests on oxides, the gap in r²SCAN with a U missed measured ones by 0.5 eV on average, and was about as often too wide as too narrow.", "r²SCAN+U can choose the wrong magnetic order, or give one to a crystal that really has none."], "caution": "Some of these results are doubtful; see the notes after them.", "structure": {"cell": {"a": 9.85, "b": 9.031, "c": 5.256, "beta": 104.67}, "sites": [["Ca", "4e", 0, 0.1999, 0.25], ["Fe", "4e", 0, 0.5911, 0.25], ["Si", "8f", 0.2118, 0.0927, 0.7658], ["O", "8f", 0.1199, 0.4085, 0.1545], ["O", "8f", 0.1359, 0.2461, 0.6751], ["O", "8f", 0.15, 0.0199, 0.0061]], "relaxed_in": "r²SCAN+U (U = 2.5 eV on Fe)", "starting_structure": "a measured one from the Crystallography Open Database"}, "values": {"sites": {"Ca": {"Vzz_1e21_V_per_m2": 3.85, "asymmetry": 0.88, "isotope": "43Ca", "quadrupole_coupling_size_MHz": 3.8, "highest_NQR_line_MHz": 0.746}, "Fe": {"Vzz_1e21_V_per_m2": 19.2, "asymmetry": 0.22}, "Si": {"Vzz_1e21_V_per_m2": -4.56, "asymmetry": 0.49}, "O1": {"Vzz_1e21_V_per_m2": 4.83, "asymmetry": 0.41, "Vzz_axis": "towards a neighbouring Si", "isotope": "17O", "quadrupole_coupling_size_MHz": 2.99, "highest_NQR_line_MHz": 0.869}, "O2": {"Vzz_1e21_V_per_m2": 5.53, "asymmetry": 0.04, "Vzz_axis": "towards a neighbouring Si", "isotope": "17O", "quadrupole_coupling_size_MHz": 3.43, "highest_NQR_line_MHz": 1.03}, "O3": {"Vzz_1e21_V_per_m2": 7.85, "asymmetry": 0.23, "Vzz_axis": "at 21° to its shortest bond (to Si)", "isotope": "17O", "quadrupole_coupling_size_MHz": 4.86, "highest_NQR_line_MHz": 1.44}}}, "ground_state": {"method": "r²SCAN+U", "program": "dft", "energy_above_hull_meV_per_atom": 0, "magnetic_order": "antiferromagnetic"}, "notes_on_the_results": {"notes": ["By Löwdin's projections, O1's p orbital along the axis of Vzz holds 1.66 electrons, and the two across it 1.78 each on average; O2's p orbital along the axis of Vzz holds 1.65 electrons, and the two across it 1.78 each on average; O3's p orbital along the axis of Vzz holds 1.59 electrons, and the two across it 1.79 each on average. These counts move charge from anions to cations, so they compare only between sites with like neighbours, and to about 0.03 electron. So small an imbalance says little about the gradient.", "Where the asymmetry is near 1, Vzz's sign and axis say little.", "The remaining notes are on the crystal's structure and ground state.", "The electrons with a U may settle in several states, and this is the lowest that a search found in this cell."]}, "run_times": {"this_property": ["r²SCAN+U single point with electric field gradients (40 atoms, 90 k-points, spin-polarised): 22 s on 16 vCPUs (AMD EPYC).", "r²SCAN+U single point (40 atoms, 90 k-points, spin-polarised): 36 s on 16 vCPUs (AMD EPYC).", "Together these used 15 vCPU-minutes."]}}